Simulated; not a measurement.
{"formula": "Cu5Sn", "space_group": "Cmmm", "property": "Bader charges", "method": {"name": "r²SCAN, with Bader's analysis of the density", "program": "our DFT code", "known_error": "In our tests on over 100 crystals, our DFT code's and VASP's mean charges of an element differed by 0.01 e in the median, and by about 0.3 e at most, in perchlorates, where our DFT code's match a calculation with all the electrons."}, "notes": ["A Bader charge is not an oxidation state: in a salt it's usually smaller, and in an alloy it also counts how the atoms share the space.", "Our own script averages the atoms' charges, and gives any maximum of the density on a bond between two like atoms of a non-metal or metalloid to those atoms.", "Electrons between the atoms, as in an electride, count as an atom's unless the density has a maximum there.", "The values leave out spin–orbit coupling.", "The remaining notes are on the crystal's structure and ground state.", "r²SCAN puts grey tin, the reference for Sn, about 0.1 eV per atom too far below white tin, the metal (against the real difference in Mehl et al., arXiv:2010.07168). So a metal's formation energy can be about 0.1 eV too high for each Sn atom, as our fit to measured intermetallics also finds, with a wide scatter. That changes its energy above the hull only where elemental Sn is a competing phase."], "values": {"mean_charges_e": {"Cu": -0.05, "Sn": 0.27}, "mean_basin_volumes_Å3": {"Cu": 12.3, "Sn": 17.2}}, "structure": {"cell": {"a": 3.842, "b": 10.754, "c": 3.818}, "sites": [["Cu", "2a", 0, 0, 0], ["Cu", "4i", 0, 0.3244, 0], ["Cu", "4j", 0, 0.1727, 0.5], ["Sn", "2c", 0.5, 0, 0.5]], "relaxed_in": "r²SCAN", "starting_structure": "a calculated one from the Alexandria database"}, "ground_state": {"method": "r²SCAN", "program": "our DFT code", "energy_above_hull_meV_per_atom": 51, "magnetic_order": "none"}, "notes_on_the_results": {"notes": ["The remaining notes are on the crystal's structure and ground state.", "Another structure of this formula, one from our own calculations in space group P-62m, lies 9 meV per atom below the crystal."]}, "run_times": {"this_property": ["Our DFT code, r²SCAN single point with Bader charges (6 atoms, 1,200 k-points): 44 s on 4 vCPUs (Intel Xeon)."]}}